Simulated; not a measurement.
{"formula": "KMn2SnBr8", "space_group": "P-3", "property": "relaxed structure and formation energy", "method": {"name": "r²SCAN+U+rVV10 (U = 1.7 eV on Mn)", "program": "dft", "known_error": "On oxides and halides with a U in our tests, it missed measured formation enthalpies by 0.03 eV per atom and volumes by 2% on average. Its competing phases and elements may have used any of our builds. Put on one zero, their energies agreed within 0.13 meV per atom in nine of ten, but about one magnetic run in fifty ended in another state."}, "notes": ["A learned potential took the relaxation's first steps, and DFT finished it. No distortion of lower symmetry was looked for, except any that an order of spins or orbitals brings, so the crystal may be unstable against one.", "The values with spin–orbit coupling rest on a further run, with no atom moved and the spins started along c. All the others leave it out.", "The hull is built from a list of measured and predicted phases of these elements, in the same method. Most of those were relaxed by a learned potential and then loosely by DFT, which in a few left the potential's cell as it was.", "The energies of the metals with a U, and of O₂, F₂ and Cl₂, each have a shift that is fitted to measured formation enthalpies.", "A label such as Br1 counts that element's sites, in the structure's order.", "The formation energy is relative to bcc K, Mn's fitted energy, grey Sn and solid Br₂.", "Our list of phases has no other structure of this formula, so none was compared.", "In our tests on five chlorides and bromides, the gap in r²SCAN with a U was up to 1.5 eV too narrow.", "r²SCAN+U+rVV10 can choose the wrong magnetic order, or give one to a crystal that really has none."], "caution": "Some of these results are doubtful; see the notes after them.", "values": {"formation_energy_eV_per_atom": -1.118, "energy_above_hull_meV_per_atom": 127, "band_gap_eV": 0.17, "gap_is_direct": false, "least_direct_gap_eV": 0.85, "density_g_per_cm3": 3.93, "volume_Å3_per_atom": 31.9, "magnetic_order": "ferromagnetic", "kind_of_order_is_decided_in_this_method": true, "net_moment_μB_per_formula_unit": 9.0, "formation_energy_with_spin_orbit_eV_per_atom": -1.113, "band_gap_with_spin_orbit_eV": 0.16, "dimensions_of_bonding": 3, "is_polar": false, "nearest_neighbours_Å": {"Mn–Br": 2.43, "Sn–Br": 2.78, "K–Br": 3.84}, "neighbours": {"K": "12 Br (6 at 3.84 and 6 at 3.91 Å) [KBr₁₂ cuboctahedron]", "Mn": "4 Br (1 at 2.43 and 3 at 2.53 Å) [MnBr₄ tetrahedron]", "Sn": "6 Br at 2.78 Å [SnBr₆ octahedron]", "Br1": "1 Mn at 2.43 Å and 3 K at 3.91 Å", "Br2": "1 Mn at 2.53 Å, 1 Sn at 2.78 Å (Mn–Br–Sn 120°) and 1 K at 3.84 Å"}, "lowest_mixture_of_other_formulas": [{"formula": "MnBr2", "space_group": "P-3m1", "share_of_atoms": 0.5, "formation_energy_eV_per_atom": -1.259, "structure_is_from": "the Materials Project"}, {"formula": "K2SnBr6", "space_group": "P2_1/c", "share_of_atoms": 0.375, "formation_energy_eV_per_atom": -1.362, "structure_is_from": "the Materials Project"}, {"formula": "SnBr2", "space_group": "Pnma", "share_of_atoms": 0.125, "formation_energy_eV_per_atom": -0.832, "structure_is_from": "the Materials Project"}], "energy_above_that_mixture_meV_per_atom": 127}, "structure": {"cell": {"a": 6.777, "c": 9.622}, "sites": [["K", "1a", 0, 0, 0], ["Mn", "2d", "1/3", "2/3", 0.25], ["Sn", "1b", 0, 0, 0.5], ["Br", "2d", "1/3", "2/3", -0.0023], ["Br", "6g", 0.0264, 0.3393, 0.6738]], "relaxed_in": "r²SCAN+U+rVV10 (U = 1.7 eV on Mn)", "before_relaxation": {"source": "a calculated one from the Alexandria database", "space_group": "P-3", "cell": {"a": 7.004, "c": 9.947}, "sites": [["K", "1a", 0, 0, 0], ["Mn", "2d", "1/3", "2/3", 0.2515], ["Sn", "1b", 0, 0, 0.5], ["Br", "2d", "1/3", "2/3", 0.0105], ["Br", "6g", 0.0024, 0.3244, 0.6769]]}}, "notes_on_the_results": {"notes": ["Through its 4 Br, Mn shares corners with 3 Sn. Through its 6 Br, Sn shares corners with 6 Mn. That count leaves out K.", "The gap depends on the magnetic order: on the k-points of the final runs in r²SCAN+U+rVV10, an order with opposed spins at +2.4 meV per Mn has a gap about 0.3 eV wider than the given order's.", "Occupations of the d shells' natural orbitals, out of 1 for each spin, with U = 1.7 eV on Mn: Mn, majority 1.00 × 2, 0.99 × 3 and minority 0.09, 0.07 × 2, 0.04 × 2.", "The electrons with a U may settle in several states, and this is the lowest that a search found in this cell.", "The band gap runs from the top of the valence bands at a point near k = (0.25, −0.12, 0.44) in the minority spin to the bottom of the conduction bands at Γ in the other. The least direct gap within one spin lies at Γ. Here k is in the reciprocal axes of the conventional cell."]}, "run_times": {"relaxation_and_ground_state": ["The learned potential PET-OMat, first guess at the structure, which DFT may not use (12 atoms): 13 s on 4 vCPUs (Intel Xeon).", "r²SCAN+U+rVV10 single point, 6 runs (12 atoms, spin-polarised): from 15 s (18 k-points, light settings) to 41 s (48 k-points, light settings) on 4 vCPUs (Intel Xeon), summing to 2.4 min.", "r²SCAN+U+rVV10 single point, 8 runs (spin-polarised): from 7 s (12 atoms, 72 k-points, light settings) to 31 s (24 atoms, 36 k-points, light settings) on 16 vCPUs (Intel Xeon), summing to 2.6 min.", "r²SCAN+U+rVV10 search for the lowest filling of the orbitals, 2 runs (12 atoms, 9 k-points, spin-polarised, light settings): 29 to 48 s each on 4 vCPUs (Intel Xeon).", "r²SCAN+U+rVV10 relaxation, 3 runs (spin-polarised): from 15 s (12 atoms, 48 k-points, 8 steps) to 29 s (24 atoms, 75 k-points, 2 steps) on 16 vCPUs, summing to 62 s.", "r²SCAN+U+rVV10 single point with band energies, 3 runs (12 atoms, spin-polarised): from 11 s (150 k-points, bands at 25 k-points) to 31 s (150 k-points, bands at 71 k-points) on 16 vCPUs, summing to 56 s.", "r²SCAN+U+rVV10+SOC single point with band energies (12 atoms, 36 k-points, bands at 13 k-points): 37 s on 16 vCPUs (Intel Xeon).", "Together these used 98 vCPU-minutes."]}}